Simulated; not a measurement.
{"formula": "In2AmTe4", "space_group": "Cccm", "property": "relaxed structure and formation energy", "method": {"name": "r²SCAN+rVV10", "program": "dft", "known_error": "On compounds of Pa to Cm in our tests, with or without rVV10, it missed over 50 measured formation enthalpies by 0.07 to 0.08 eV per atom and 147 volumes by 2.2% on average."}, "notes": ["DFT took every step of the relaxation. No distortion of lower symmetry was looked for, except any that an order of spins or orbitals brings, so the crystal may be unstable against one.", "The hull is built from a list of measured and predicted phases of these elements, in the same method. Most of those were relaxed by a learned potential and then loosely by DFT, which in a few left the potential's cell as it was.", "In our tests the cohesive energies of Th to Cm missed by up to 1 eV per atom.", "The density takes Am's mass number as 243.", "A label such as Te1 counts that element's sites, in the structure's order.", "Our list of phases has no other structure of this formula, so none was compared.", "Nearly all the compounds of Am from which the hull is built are copies of like elements' compounds, so a missing competing phase is likelier than usual.", "A partly filled 5f shell has several states in r²SCAN, and a calculation can end in one that is up to 0.1 eV per atom above the lowest, with another gap and another ranking of the magnetic orders. In our tests, r²SCAN's volumes for metals with moments on americium ran from 4 to 15% too large. In our tests against measurement, r²SCAN bound trivalent americium too weakly, by about 0.8 eV for each Am atom, and tetravalent by 0.4. So it can make americium divalent where it really isn't.", "The moments on americium are the spins alone, without the orbital moment. In trivalent americium, the usual kind, the orbital moment cancels the spin, so americium may really have no moment.", "Americium has no stable isotope, so this crystal is radioactive.", "r²SCAN+rVV10 can give a metal moments that are too large, or that the real one lacks, and can choose the wrong order."], "caution": "Some of these results are doubtful; see the notes after them.", "structure": {"cell": {"a": 7.196, "b": 11.474, "c": 11.605}, "sites": [["In", "8l", 0.0032, 0.2683, 0], ["Am", "4a", 0, 0, 0.25], ["Te", "8k", 0.25, 0.25, 0.1881], ["Te", "8l", 0.2235, 0.9368, 0]], "relaxed_in": "r²SCAN+rVV10", "before_relaxation": {"source": "a guess, made by putting other elements into another crystal's structure, with its cell estimated from like compounds, by learned potentials and a fit to DFT's volumes", "space_group": "Cccm", "cell": {"a": 7.199, "b": 11.669, "c": 11.768}, "sites": [["In", "8l", 0.0023, 0.269, 0], ["Am", "4a", 0, 0, 0.25], ["Te", "8k", 0.25, 0.25, 0.1846], ["Te", "8l", 0.2214, 0.9336, 0]]}}, "values": {"formation_energy_eV_per_atom": -0.78, "energy_above_hull_meV_per_atom": 19, "cohesive_energy_eV_per_atom": 3.34, "band_gap_eV": 0.0, "states_at_fermi_level_per_eV_per_atom": 0.08, "unenhanced_sommerfeld_coefficient_mJ_per_K2_per_mol_of_atoms": 0.18, "density_g_per_cm3": 6.81, "volume_Å3_per_atom": 34.22, "magnetic_order": "antiferromagnetic", "kind_of_order_is_decided_in_this_method": false, "net_moment_μB_per_formula_unit": 0.0, "formation_energy_with_spin_orbit_eV_per_atom": -0.749, "band_gap_with_spin_orbit_eV": 0.0, "states_at_fermi_level_with_spin_orbit_per_eV_per_atom": null, "dimensions_of_bonding": 3, "is_polar": false, "nearest_neighbours_Å": {"In–Te": 2.79, "Am–Te": 3.4}, "neighbours": {"In": "4 Te (1 at 2.79, 2 at 2.82 and 1 at 2.86 Å) [InTe₄ tetrahedron, angles 99 to 120°]", "Am": "8 Te (4 at 3.40 and 4 at 3.46 Å)", "Te1": "2 In at 2.82 Å (79° apart) and 2 Am at 3.46 Å", "Te2": "2 In at 2.79 and 2.86 Å (81° apart) and 2 Am at 3.40 Å"}, "shortest_distances_of_other_pairs_Å": {"In–In": 3.58}, "lowest_mixture_of_other_formulas": [{"formula": "In7Te10", "space_group": "R32", "share_of_atoms": 0.54, "formation_energy_eV_per_atom": -0.424, "structure_is_from": "the Materials Project"}, {"formula": "Am3Te4", "space_group": "I-43d", "share_of_atoms": 0.333, "formation_energy_eV_per_atom": -1.543, "structure_is_by_analogy": true}, {"formula": "InTe", "space_group": "R3m", "share_of_atoms": 0.127, "formation_energy_eV_per_atom": -0.439, "structure_is_by_analogy": true}], "energy_above_that_mixture_meV_per_atom": 19}, "notes_on_the_results": {"notes": ["The values with spin–orbit coupling rest on a further run, with no atom moved and the spins started along c. All the others leave it out. With Pa to Cm we haven't tested the coupling's effect on the formation energy against measurement, and it can differ much between functionals and between programs. The states vary steeply with energy near the Fermi level, so their average can be far from the density at that level itself.", "The states at the Fermi level are averaged over about 0.1 eV. Its bands overlap so little that this average may be what gives it most of them, so they and the Sommerfeld coefficient are only rough.", "Through its 4 Te, In shares edges with 2 In and 2 Am, and corners with 4 Am. Through its 8 Te, Am shares edges with 4 In and 2 Am, and corners with 8 In and 4 Am.", "The formation energy is relative to fcc In, double hcp Am (antiferromagnetic in r²SCAN+rVV10, unlike the real metal) and trigonal Te.", "The relaxed crystal is itself among the listed phases, one built by analogy with a form of SrIn₂Te₄.", "The magnetic order is undecided, since the lowest states are too close to rank with confidence.", "Any gap is under 0.05 eV, as the valence and conduction bands touch or nearly do. DFT can miss strong correlation in the 5f bands of americium, so the real states at the Fermi level may be quite different.", "With spin–orbit coupling it has no gap, as the valence and conduction bands touch. Without it there is none, as they touch.", "Its bands, in r²SCAN+rVV10, touch or overlap only slightly, and that functional can close a real gap."]}, "run_times": {"relaxation_and_ground_state": ["r²SCAN+rVV10 single point (14 atoms, 24 k-points, spin-polarised): 2.4 min on 4 vCPUs (Intel Xeon).", "r²SCAN+rVV10 single point, 17 runs (spin-polarised): from 44 s (14 atoms, 90 k-points, light settings) to 4.4 min (28 atoms, 120 k-points) on 16 vCPUs, summing to 26 min.", "r²SCAN+rVV10 relaxation (14 atoms, 96 k-points, spin-polarised, 10 steps): 6.7 min on 16 vCPUs (Intel Xeon).", "r²SCAN+rVV10 single point with band energies, 3 runs (28 atoms, 120 k-points, spin-polarised): from 4.0 min (bands at 27 k-points) to 10 min (bands at 117 k-points) on 16 vCPUs (Intel Xeon), summing to 23 min.", "r²SCAN+rVV10 single point with density of states (28 atoms, 32 k-points, 256-point k-mesh for the density of states, spin-polarised): 3.8 min on 16 vCPUs (Intel Xeon).", "r²SCAN+rVV10+SOC single point with density of states (28 atoms, 32 k-points, 256-point k-mesh for the density of states): 77 min on 16 vCPUs (Intel Xeon).", "r²SCAN+rVV10+SOC single point with band energies (28 atoms, 32 k-points, bands at 13 k-points): 37 min on 16 vCPUs (Intel Xeon).", "Together these used 47 vCPU-hours."]}}